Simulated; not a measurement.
{"subject": "A step of wet etching: the Si–C bond of Si(OH)₃–CH₂SiH₃, attacked in water by water, with 2 further water molecules", "context": "The cluster is a free molecule that stands for one site of SiC or SiCO, with no lattice to hold it. The etchant is met in rinses and every aqueous bath. Clusters and etchants are crossed systematically, so this needn't be a workable etch, and one step's rate isn't a film's etch rate.", "cluster_smiles": "O[Si:1](O)(O)[CH2:2][SiH3]", "etchant_smiles": "[OH2:3]", "numbered_atoms": "1 is the centre, 2 leaves it, and 3 or an atom like it attacks. Protons on N, O, S and halogens are free to move, so the names are of the starting forms.", "total_charge": 0, "method": {"search": "A learned potential (OrbMol-v2), with a correction for the solvent that we fitted to DFT, searched at random for the complexes, intermediates and saddles, with protons passing directly or by way of the other molecules. It kept only paths on which the named etchant breaks the named bond, though a water may bind the centre too, and which leave the cluster's other bonds whole. So an attack by another of the molecules, on another bond or on a capping group may be faster. Most of that search ran on a quicker network that we taught to copy the potential, which then refined the lowest. All structures are closed shells, so no path by way of radicals, or of the solid's own electrons and holes, was searched.", "structures_and_vibrations": "B3LYP-D4 in PySCF, in a C-PCM continuum of water with SMD's radii (but at least 2 Å for metals), then converged the lowest candidates, followed each saddle downhill to both its ends by relaxations in short steps, and gave the vibrations, by differences of its forces. Its basis is def2-SVP on H to F, and def2-TZVP on heavier atoms without the main groups' f functions, with diffuse functions on N, chalcogens and halogens. Every structure, vibration and energy here is from DFT or beyond. ", "energies": "Final energies are single points by PySCF, in the def2-TZVPD basis with density fitting, in SMD's continuum of water at 25 °C, with SMD18's radii for Br and I and at least 2 Å for each metal. Elements past Kr have def2's scalar-relativistic core potentials, and there is no other relativity, no spin–orbit coupling and no counterpoise correction. The second continuum is C-PCM, with 1.2 times the van der Waals radii (1.32 Å for H, and at least 2.4 Å for metals) and no surface tensions. The values in a vacuum are on the same structures. There most ions with two or more negative charges don't bind their last electrons, which only the basis holds in. CCSD(T) is a composite estimate of its basis limit in a vacuum, with ωB97M-V's solvation energy added: Hartree–Fock in quadruple zeta, MP2's correlation extrapolated from triple and quadruple zeta (both by PySCF), and Psi4's DLPNO-CCSD(T) less its local MP2 in triple zeta, with its normal cut-offs, but for a tight one on pairs and looser ones on triples. The bases are jun-cc-pV(n+d)Z for H, B to F and Al to Cl, cc-pwCVnZ for the d block, and aug-cc-pwCVnZ less its highest diffuse shell for the heavier p block, with core potentials from Cu on. The d block's outer cores and the heavier p block's d shells are correlated, and other cores are frozen. On 14 small reactions of ours, the local approximation was 0.014 eV (0.6% of their mean size) from canonical CCSD(T) on average, and at most 0.04 eV (3%), and bound every complex a little too weakly.", "charges_and_bond_orders": "Charges, Wiberg's bond orders (both in intrinsic atomic orbitals) and frontier levels are ωB97M-V's in SMD. Atoms are numbered by their lines in that point's own structure, and angles are in degrees.", "free_energies": "A free energy adds to each method's energy the zero-point and thermal terms of a rigid rotor and harmonic oscillator, with Grimme's free-rotor entropy for soft modes, at 1 mol/L. Each state is the lowest arrangement that was found for it, with no symmetry number or entropy of conformers, so values are for one bond. Changes of conformer and of hydrogen bonds, the moves of protons away from an intermediate's centre or within the reactants' and products' complexes, and a metal's uptake of water are all taken to be fast.", "barriers_and_rates": "The barrier is the largest rise in free energy along the path, from the separate reactants, their complex, or any intermediate that is reached before that rise's top. B3LYP-D4, with estimated thermal terms, judges which minima off the path are so reached. But where such a minimum seemed deep enough to raise the barrier, and its way in lay within about 30 kJ/mol of that top, ωB97M-V at 25 °C settles it for all methods. Every method's barrier is along the path that is lowest by ωB97M-V, which needn't be its own lowest. Rates are Eyring's, with no tunnelling or recrossing. The continuum is that of pure water at 25 °C at every temperature, which is a rough stand-in for a hot or concentrated bath, and its own entropy is counted in the energy. Bringing molecules together costs a gas's entropy here, so a barrier from the separate reactants probably grows too fast with temperature, by roughly 15 kJ/mol in 100 K, and these rates give no reliable activation energy."}, "known_errors": "These calculations missed their check against measurements, in every method. On 31 measured rates of molecules in water, ωB97M-V's barriers are 13 kJ/mol (17%) off on average, which is over a hundredfold in rate. It orders 49 of 53 clearly different pairs of molecules' rates rightly, but its differences are about as far off as the measured ones are large. Against 19 etch rates of Si, Ge and their compounds, each taken as one site's barrier, it's 27 kJ/mol (30%) off, and orders only 16 of 21 clear pairs rightly, so it doesn't predict selectivities. Its 22 activation energies are 30 kJ/mol (51%) too low on average. No molecule tested an oxidation, fluoride's attack on Si, or any bond of Si or Ge but Si–O, and nothing tested HfO₂, ZrO₂, a low-k film or any III–V compound but AlN. In our own tests, three new searches in place of the one, with an earlier and less thorough way of following them up, moved 102 barriers by 4 kJ/mol (6%) on average, 13 of them by over 10, and by at most 26. Converging and vibrating the structures again in a triple-zeta basis on every atom moved 21 smaller cases' barriers by 1.2 kJ/mol (1.4%) on average, and by at most 4. The forces leave out the grid's response. Adding it, on a finer grid, moved 34 structures' free energies by 0.3 kJ/mol on average (0.4% of a typical barrier), and by at most 3.", "separate_reactants": {"about": "The zero of every level is the cluster alone at 1 mol/L, and the etchant together with its waters at 18.4 mol/L, which is pure water's 55.3 shared among such clusters, each in the continuum.", "cluster": {"centre": "Si2", "centre's_charge": 1.86, "centre's_neighbours": [{"atoms": "Si2–C5", "group": "CH₂(Si), which leaves", "length_ang": 1.842, "bond_order": 0.78, "charge": -1.14}, {"atoms": "Si2–O1", "group": "OH", "length_ang": 1.65, "bond_order": 0.75, "charge": -0.92, "hydrogen_bonds_accepted": 0, "angle_from_the_leaving_atom": 107}, {"atoms": "Si2–O3", "group": "OH", "length_ang": 1.645, "bond_order": 0.75, "charge": -0.92, "hydrogen_bonds_accepted": 0, "angle_from_the_leaving_atom": 108}, {"atoms": "Si2–O4", "group": "OH", "length_ang": 1.652, "bond_order": 0.75, "charge": -0.91, "hydrogen_bonds_accepted": 0, "angle_from_the_leaving_atom": 115}], "highest_filled_eV": -10.857, "lowest_empty_eV": 0.716}, "etchant_with_its_waters": {"molecules": "3 H₂O", "highest_filled_eV": -11.383}}, "mechanism": "direct: no adduct of the new group was found to lie on the path", "lowest_path_found": [{"point": "the reactants' complex", "molecules": "Si₂CH₈O₃ + 3 H₂O", "free_energy_at_25_C_kJ_per_mol": {"ωB97M-V": 14.1, "PBE0-D3(BJ)": 8.8, "r²SCAN-D4": 6.6, "LC-ωPBE-D3(BJ)": 17.3, "CCSD(T)": 16.6, "ωB97M-V in C-PCM": 9.9}, "energy_without_thermal_terms_by_ωB97M-V_kJ_per_mol": -44.7, "centre": "Si2", "centre's_charge": 1.83, "centre's_neighbours": [{"atoms": "Si2–C5", "group": "CH₂(Si), which leaves", "length_ang": 1.844, "bond_order": 0.79, "charge": -1.13}, {"atoms": "Si2–O1", "group": "OH", "length_ang": 1.639, "bond_order": 0.77, "charge": -0.93, "hydrogen_bonds_accepted": 0, "angle_from_the_leaving_atom": 109}, {"atoms": "Si2–O3", "group": "OH", "length_ang": 1.67, "bond_order": 0.7, "charge": -0.88, "hydrogen_bonds_accepted": 1, "angle_from_the_leaving_atom": 112}, {"atoms": "Si2–O4", "group": "OH", "length_ang": 1.64, "bond_order": 0.78, "charge": -0.94, "hydrogen_bonds_accepted": 0, "angle_from_the_leaving_atom": 109}]}, {"point": "saddle 1", "what": "Between the two ends of its descents, Si2–O9 forms, Si2–C5 breaks and H23 moves from O9 to C5.", "unstable_mode_per_cm": "271i", "that_mode_mostly_changes": ["C5–H23", "Si2–C5"], "free_energy_at_25_C_kJ_per_mol": {"ωB97M-V": 191.4, "PBE0-D3(BJ)": 182.5, "r²SCAN-D4": 172.3, "LC-ωPBE-D3(BJ)": 201.8, "CCSD(T)": 202.6, "ωB97M-V in C-PCM": 197.4}, "energy_without_thermal_terms_by_ωB97M-V_kJ_per_mol": 140.0, "centre": "Si2", "centre's_charge": 1.91, "centre's_neighbours": [{"atoms": "Si2–C5", "group": "CH₂(Si), which leaves", "length_ang": 2.769, "bond_order": 0.17, "charge": -1.23}, {"atoms": "Si2–O1", "group": "OH", "length_ang": 1.647, "bond_order": 0.74, "charge": -0.91, "hydrogen_bonds_accepted": 0, "angle_from_the_leaving_atom": 84}, {"atoms": "Si2–O3", "group": "OH", "length_ang": 1.671, "bond_order": 0.67, "charge": -0.88, "hydrogen_bonds_accepted": 1, "angle_from_the_leaving_atom": 172}, {"atoms": "Si2–O4", "group": "OH", "length_ang": 1.649, "bond_order": 0.74, "charge": -0.91, "hydrogen_bonds_accepted": 0, "angle_from_the_leaving_atom": 82}, {"atoms": "Si2–O9", "group": "OH", "length_ang": 1.666, "bond_order": 0.67, "charge": -0.87, "hydrogen_bonds_accepted": 1, "angle_from_the_leaving_atom": 73}], "other_changing_bonds": [{"atoms": "C5–H23", "length_ang": 1.928, "bond_order": 0.11}]}, {"point": "the products' complex", "molecules": "SiH₄O₄ + SiCH₆ + 2 H₂O", "free_energy_at_25_C_kJ_per_mol": {"ωB97M-V": -69.8, "PBE0-D3(BJ)": -65.9, "r²SCAN-D4": -76.8, "LC-ωPBE-D3(BJ)": -63.2, "CCSD(T)": -67.6, "ωB97M-V in C-PCM": -70.5}, "energy_without_thermal_terms_by_ωB97M-V_kJ_per_mol": -117.9, "centre": "Si2", "centre's_charge": 1.94, "centre's_neighbours": [{"atoms": "Si2–C5", "group": "CH₃(Si), which leaves", "length_ang": 4.278, "bond_order": 0, "charge": -0.88}, {"atoms": "Si2–O1", "group": "OH", "length_ang": 1.628, "bond_order": 0.76, "charge": -0.94, "hydrogen_bonds_accepted": 0}, {"atoms": "Si2–O3", "group": "OH", "length_ang": 1.63, "bond_order": 0.77, "charge": -0.95, "hydrogen_bonds_accepted": 0}, {"atoms": "Si2–O4", "group": "OH", "length_ang": 1.638, "bond_order": 0.74, "charge": -0.92, "hydrogen_bonds_accepted": 0}, {"atoms": "Si2–O9", "group": "OH", "length_ang": 1.644, "bond_order": 0.73, "charge": -0.92, "hydrogen_bonds_accepted": 0}], "imaginary_modes_counted_as_real_per_cm": ["3i"]}], "barrier": {"at_25_C_kJ_per_mol": {"ωB97M-V": 191.4, "PBE0-D3(BJ)": 182.5, "r²SCAN-D4": 172.3, "LC-ωPBE-D3(BJ)": 201.8, "CCSD(T)": 202.6, "ωB97M-V in C-PCM": 197.4}, "range_over_the_methods_kJ_per_mol": 30.3, "that_range_as_percent_of_ωB97M-V's_barrier": 16, "by_ωB97M-V_it_runs": "from the separate reactants to saddle 1", "its_parts_by_ωB97M-V_kJ_per_mol": {"energy_in_a_vacuum": 140.4, "the_continuum": -0.4, "zero_point_energy": 3.8, "thermal_enthalpy": -6.3, "minus_T_times_entropy": 53.9}, "the_same_rise_by_the_structures'_B3LYP-D4_kJ_per_mol": 203.2}, "rates": [{"celsius": 25, "barrier_by_ωB97M-V_kJ_per_mol": 191.4, "log10_of_the_rate_per_second_in_pure_water": {"ωB97M-V": -20.7, "PBE0-D3(BJ)": -19.2, "r²SCAN-D4": -17.4, "LC-ωPBE-D3(BJ)": -22.6, "CCSD(T)": -22.7, "ωB97M-V in C-PCM": -21.8}}, {"celsius": 80, "barrier_by_ωB97M-V_kJ_per_mol": 201.6, "log10_of_the_rate_per_second_in_pure_water": {"ωB97M-V": -17.0, "PBE0-D3(BJ)": -15.6, "r²SCAN-D4": -14.1, "LC-ωPBE-D3(BJ)": -18.5, "CCSD(T)": -18.6, "ωB97M-V in C-PCM": -17.8}}, {"celsius": 160, "barrier_by_ωB97M-V_kJ_per_mol": 216.5, "log10_of_the_rate_per_second_in_pure_water": {"ωB97M-V": -13.2, "PBE0-D3(BJ)": -12.1, "r²SCAN-D4": -10.8, "LC-ωPBE-D3(BJ)": -14.4, "CCSD(T)": -14.5, "ωB97M-V in C-PCM": -13.9}}], "another_path": {"mechanism": "associative: the centre takes a new group, and the bond breaks afterwards", "points": ["the reactants' complex", {"point": "saddle 2", "what": "Between the two ends of its descents, Si2–O9 forms, H18 moves from O7 to O8 and H22 moves from O9 to O7.", "unstable_mode_per_cm": "399i", "that_mode_mostly_changes": ["O7–H18", "O8–H18"], "free_energy_at_25_C_kJ_per_mol": {"ωB97M-V": 110.6, "PBE0-D3(BJ)": 101.6, "r²SCAN-D4": 91.9, "LC-ωPBE-D3(BJ)": 108.5, "CCSD(T)": 121.6, "ωB97M-V in C-PCM": 118.0}, "energy_without_thermal_terms_by_ωB97M-V_kJ_per_mol": 49.0, "centre": "Si2", "centre's_charge": 1.79, "centre's_neighbours": [{"atoms": "Si2–C5", "group": "CH₂(Si), which leaves", "length_ang": 1.892, "bond_order": 0.71, "charge": -1.12}, {"atoms": "Si2–O1", "group": "OH", "length_ang": 1.726, "bond_order": 0.61, "charge": -0.84, "hydrogen_bonds_accepted": 1, "angle_from_the_leaving_atom": 119}, {"atoms": "Si2–O3", "group": "OH", "length_ang": 1.7, "bond_order": 0.7, "charge": -0.92, "hydrogen_bonds_accepted": 0, "angle_from_the_leaving_atom": 118}, {"atoms": "Si2–O4", "group": "OH", "length_ang": 1.787, "bond_order": 0.56, "charge": -0.97, "hydrogen_bonds_accepted": 0, "angle_from_the_leaving_atom": 95}, {"atoms": "Si2–O9", "group": "OH", "length_ang": 1.808, "bond_order": 0.5, "charge": -0.88, "hydrogen_bonds_accepted": 1, "angle_from_the_leaving_atom": 94}], "other_changing_bonds": [{"atoms": "O7–H18", "length_ang": 1.286, "bond_order": 0.35}, {"atoms": "O7–H22", "length_ang": 1.037, "bond_order": 0.64}, {"atoms": "O8–H18", "length_ang": 1.143, "bond_order": 0.48}, {"atoms": "O9–H22", "length_ang": 1.504, "bond_order": 0.21}]}, {"point": "intermediate 1", "what": "an adduct", "molecules": "Si₂CH₉O₄⁻ + H₃O⁺ + H₂O", "free_energy_at_25_C_kJ_per_mol": {"ωB97M-V": 110.3, "PBE0-D3(BJ)": 102.9, "r²SCAN-D4": 93.9, "LC-ωPBE-D3(BJ)": 109.1, "CCSD(T)": 120.3, "ωB97M-V in C-PCM": 117.8}, "energy_without_thermal_terms_by_ωB97M-V_kJ_per_mol": 47.3, "centre": "Si2", "centre's_charge": 1.79, "centre's_neighbours": [{"atoms": "Si2–C5", "group": "CH₂(Si), which leaves", "length_ang": 1.89, "bond_order": 0.71, "charge": -1.12}, {"atoms": "Si2–O1", "group": "OH", "length_ang": 1.741, "bond_order": 0.58, "charge": -0.81, "hydrogen_bonds_accepted": 1, "angle_from_the_leaving_atom": 119}, {"atoms": "Si2–O3", "group": "OH", "length_ang": 1.7, "bond_order": 0.7, "charge": -0.92, "hydrogen_bonds_accepted": 0, "angle_from_the_leaving_atom": 118}, {"atoms": "Si2–O4", "group": "OH", "length_ang": 1.785, "bond_order": 0.56, "charge": -0.97, "hydrogen_bonds_accepted": 0, "angle_from_the_leaving_atom": 95}, {"atoms": "Si2–O9", "group": "OH", "length_ang": 1.792, "bond_order": 0.52, "charge": -0.9, "hydrogen_bonds_accepted": 1, "angle_from_the_leaving_atom": 95}]}, {"point": "saddle 3", "what": "Between the two ends of its descents, Si2–C5 breaks, H19 moves from O7 to O9 and H23 moves from O9 to C5.", "unstable_mode_per_cm": "275i", "that_mode_mostly_changes": ["C5–H23", "Si2–C5"], "free_energy_at_25_C_kJ_per_mol": {"ωB97M-V": 192.4, "PBE0-D3(BJ)": 183.2, "r²SCAN-D4": 173.0, "LC-ωPBE-D3(BJ)": 202.5, "CCSD(T)": 203.7, "ωB97M-V in C-PCM": 198.4}, "energy_without_thermal_terms_by_ωB97M-V_kJ_per_mol": 139.9, "centre": "Si2", "centre's_charge": 1.91, "centre's_neighbours": [{"atoms": "Si2–C5", "group": "CH₂(Si), which leaves", "length_ang": 2.758, "bond_order": 0.18, "charge": -1.23}, {"atoms": "Si2–O1", "group": "OH", "length_ang": 1.648, "bond_order": 0.74, "charge": -0.91, "hydrogen_bonds_accepted": 0, "angle_from_the_leaving_atom": 83}, {"atoms": "Si2–O3", "group": "OH", "length_ang": 1.672, "bond_order": 0.67, "charge": -0.88, "hydrogen_bonds_accepted": 1, "angle_from_the_leaving_atom": 172}, {"atoms": "Si2–O4", "group": "OH", "length_ang": 1.648, "bond_order": 0.74, "charge": -0.91, "hydrogen_bonds_accepted": 0, "angle_from_the_leaving_atom": 82}, {"atoms": "Si2–O9", "group": "OH", "length_ang": 1.668, "bond_order": 0.67, "charge": -0.87, "hydrogen_bonds_accepted": 1, "angle_from_the_leaving_atom": 73}], "other_changing_bonds": [{"atoms": "C5–H23", "length_ang": 1.923, "bond_order": 0.11}, {"atoms": "O7–H19", "length_ang": 1.042, "bond_order": 0.62}, {"atoms": "O9–H19", "length_ang": 1.484, "bond_order": 0.2}]}, "the products' complex"], "barrier_at_25_C_kJ_per_mol": {"ωB97M-V": 192.4, "PBE0-D3(BJ)": 183.2, "r²SCAN-D4": 173.0, "LC-ωPBE-D3(BJ)": 202.5, "CCSD(T)": 203.7, "ωB97M-V in C-PCM": 198.4}}, "a_third_path": {"mechanism": "dissociative: the bond breaks before the new group binds", "points": ["the reactants' complex", {"point": "saddle 4", "what": "Between the two ends of its descents, Si2–C5 breaks, H10 moves from O1 to O7, H20 moves from O7 to O8 and H21 moves from O8 to C5.", "unstable_mode_per_cm": "1310i", "that_mode_mostly_changes": ["O8–H21", "C5–H21"], "free_energy_at_25_C_kJ_per_mol": {"ωB97M-V": 210.9, "PBE0-D3(BJ)": 195.1, "r²SCAN-D4": 182.8, "LC-ωPBE-D3(BJ)": 210.4, "CCSD(T)": 222.2, "ωB97M-V in C-PCM": 218.9}, "energy_without_thermal_terms_by_ωB97M-V_kJ_per_mol": 158.5, "centre": "Si2", "centre's_charge": 1.84, "centre's_neighbours": [{"atoms": "Si2–C5", "group": "CH₂(Si), which leaves", "length_ang": 1.983, "bond_order": 0.48, "charge": -1.14}, {"atoms": "Si2–O1", "group": "O", "length_ang": 1.57, "bond_order": 1.07, "charge": -1.12, "hydrogen_bonds_accepted": 1, "angle_from_the_leaving_atom": 111}, {"atoms": "Si2–O3", "group": "OH", "length_ang": 1.656, "bond_order": 0.72, "charge": -0.92, "hydrogen_bonds_accepted": 0, "angle_from_the_leaving_atom": 102}, {"atoms": "Si2–O4", "group": "OH", "length_ang": 1.643, "bond_order": 0.74, "charge": -0.94, "hydrogen_bonds_accepted": 0, "angle_from_the_leaving_atom": 106}], "other_changing_bonds": [{"atoms": "O1–H10", "length_ang": 1.55, "bond_order": 0.18}, {"atoms": "C5–H21", "length_ang": 1.383, "bond_order": 0.42}, {"atoms": "O7–H10", "length_ang": 1.022, "bond_order": 0.67}, {"atoms": "O8–H21", "length_ang": 1.282, "bond_order": 0.37}]}, {"point": "intermediate 2", "what": "an intermediate with the bond broken and nothing in its place", "molecules": "SiH₂O₃ + SiCH₆ + 3 H₂O", "free_energy_at_25_C_kJ_per_mol": {"ωB97M-V": 125.7, "PBE0-D3(BJ)": 117.4, "r²SCAN-D4": 104.8, "LC-ωPBE-D3(BJ)": 133.3, "CCSD(T)": 131.0, "ωB97M-V in C-PCM": 129.0}, "energy_without_thermal_terms_by_ωB97M-V_kJ_per_mol": 76.3, "centre": "Si2", "centre's_charge": 1.85, "centre's_neighbours": [{"atoms": "Si2–C5", "group": "CH₃(Si), which leaves", "length_ang": 3.736, "bond_order": 0, "charge": -0.89}, {"atoms": "Si2–O1", "group": "O", "length_ang": 1.547, "bond_order": 1.15, "charge": -1.09, "hydrogen_bonds_accepted": 1, "angle_from_the_leaving_atom": 72}, {"atoms": "Si2–O3", "group": "OH", "length_ang": 1.608, "bond_order": 0.83, "charge": -0.92, "hydrogen_bonds_accepted": 0, "angle_from_the_leaving_atom": 138}, {"atoms": "Si2–O4", "group": "OH", "length_ang": 1.607, "bond_order": 0.83, "charge": -0.92, "hydrogen_bonds_accepted": 0, "angle_from_the_leaving_atom": 85}]}, {"point": "saddle 5", "what": "Between the two ends of its descents, Si2–O8 forms, H10 moves from O9 to O7, H11 moves from O8 to O9 and H19 moves from O7 to O1.", "unstable_mode_per_cm": "41i", "that_mode_mostly_changes": ["Si2–O8"], "free_energy_at_25_C_kJ_per_mol": {"ωB97M-V": 143.5, "PBE0-D3(BJ)": 140.2, "r²SCAN-D4": 125.5, "LC-ωPBE-D3(BJ)": 153.2, "CCSD(T)": 151.2, "ωB97M-V in C-PCM": 145.3}, "energy_without_thermal_terms_by_ωB97M-V_kJ_per_mol": 90.1, "centre": "Si2", "centre's_charge": 1.85, "centre's_neighbours": [{"atoms": "Si2–C5", "group": "CH₃(Si), which leaves", "length_ang": 3.628, "bond_order": 0, "charge": -0.89}, {"atoms": "Si2–O1", "group": "O", "length_ang": 1.543, "bond_order": 1.17, "charge": -1.08, "hydrogen_bonds_accepted": 1, "angle_from_the_leaving_atom": 80}, {"atoms": "Si2–O3", "group": "OH", "length_ang": 1.609, "bond_order": 0.81, "charge": -0.92, "hydrogen_bonds_accepted": 0, "angle_from_the_leaving_atom": 74}, {"atoms": "Si2–O4", "group": "OH", "length_ang": 1.619, "bond_order": 0.79, "charge": -0.89, "hydrogen_bonds_accepted": 0, "angle_from_the_leaving_atom": 140}, {"atoms": "Si2–O8", "group": "OH₂", "length_ang": 3.234, "bond_order": 0.04, "charge": -0.81, "hydrogen_bonds_accepted": 0, "angle_from_the_leaving_atom": 124}]}, "the products' complex"], "barrier_at_25_C_kJ_per_mol": {"ωB97M-V": 210.9, "PBE0-D3(BJ)": 195.1, "r²SCAN-D4": 182.8, "LC-ωPBE-D3(BJ)": 210.4, "CCSD(T)": 222.2, "ωB97M-V in C-PCM": 218.9}}, "net_reaction": {"about": "That bond's reaction with the neutral reagent, between separate molecules in the continuum with no explicit water, each at 1 mol/L but for water, which is pure. Against eight measured equilibria, ωB97M-V's net reactions are 28 kJ/mol (109%) too favourable for the four in which HF replaces a borate's OH, and 6 (47%) off on average for the rest.", "smiles": "O + O[Si](O)(O)C[SiH3] >> C[SiH3] + O[Si](O)(O)O", "free_energy_at_25_C_kJ_per_mol": {"ωB97M-V": -95.7, "PBE0-D3(BJ)": -90.2, "r²SCAN-D4": -100.4, "LC-ωPBE-D3(BJ)": -89.5, "CCSD(T)": -96.1, "ωB97M-V in C-PCM": -101.7}, "energy_without_thermal_terms_by_ωB97M-V_kJ_per_mol": -82.9}, "other_saddles_or_held_points": {"about": "These are the structures' own B3LYP-D4 energies, with no thermal terms, above the reactants' complex. None is on the paths above.", "list": [{"between": ["the reactants' complex", "an adduct"], "is_a_saddle": true, "energy_kJ_per_mol": 72.7, "changing_bonds_ang": ["Si–O 2.22"]}, {"between": ["the products' complex", "an adduct"], "is_a_saddle": true, "energy_kJ_per_mol": 206.1, "changing_bonds_ang": ["Si–C 2.85", "C–H 1.91"]}]}, "starts_in_the_search": 7533, "series": ["Si–CH₂SiH₃, with OH or F on the centre, in which what changes is the number of F groups on the centre", "Si(OH)₃ bound to a bridging C, in which what changes is the group that leaves", "Si(OH)–CH₂SiH₃, with OH or CH₂SiH₃ on the centre, in which what changes is the number of CH₂SiH₃ groups on the centre", "Si(OH)₃ bound to SiH₃ through a bridge, in which what changes is the bridge", "Si(OH)₃–CH₂SiH₃ with each etchant"], "structures_ang": {"the separate cluster": ["O -1.089 -1.054 -1.231", "Si 0.405 -0.538 -0.759", "O 1.176 -1.625 0.206", "O 1.382 -0.367 -2.080", "C 0.154 1.007 0.211", "Si -0.851 0.900 1.792", "H -1.162 -1.797 -1.848", "H 1.518 -2.446 -0.178", "H 1.048 0.132 -2.840", "H -0.332 1.747 -0.449", "H 1.149 1.413 0.467", "H -0.219 -0.029 2.763", "H -0.950 2.239 2.430", "H -2.228 0.418 1.516"], "the reactants' complex": ["O -1.195 -0.199 -0.397", "Si 0.235 -0.706 0.222", "O 1.320 -0.554 -1.038", "O 0.738 0.209 1.486", "C 0.075 -2.454 0.790", "Si -1.152 -2.810 2.162", "O 1.017 1.497 -2.881", "O -0.949 2.392 -1.250", "O 0.508 2.875 1.040", "H 1.167 0.716 -2.299", "H 2.257 -0.708 -0.845", "H 0.723 1.196 1.372", "H 1.069 -2.797 1.128", "H -0.195 -3.076 -0.082", "H -0.793 -2.075 3.403", "H -1.171 -4.262 2.479", "H -2.527 -2.408 1.767", "H 0.731 1.129 -3.731", "H -0.016 2.850 0.204", "H -0.293 2.192 -1.968", "H -1.639 2.944 -1.647", "H 1.339 3.315 0.805", "H -1.248 0.734 -0.720"], "saddle 1": ["O -1.015 -1.396 1.534", "Si -0.748 0.063 0.818", "O -2.284 0.459 0.290", "O -0.413 1.315 1.837", "C 1.911 -0.528 1.312", "Si 2.677 -2.067 0.710", "O -0.528 1.326 -2.760", "O -2.831 1.819 -1.972", "O 0.030 0.054 -0.655", "H -0.218 -1.816 1.892", "H -2.987 0.491 0.955", "H 0.479 1.271 2.215", "H 2.573 0.347 1.168", "H 1.703 -0.612 2.396", "H 2.920 -2.030 -0.769", "H 1.774 -3.240 0.942", "H 4.001 -2.525 1.269", "H -0.538 0.729 -3.530", "H -0.222 0.778 -1.930", "H -2.978 2.759 -1.782", "H -1.532 1.595 -2.526", "H -2.726 1.373 -1.089", "H 0.955 -0.166 -0.323"], "the products' complex": ["O -0.669 -1.539 0.115", "Si -1.504 -0.690 1.226", "O -0.894 0.799 1.491", "O -3.058 -0.530 0.734", "C 0.782 1.344 -1.764", "Si -0.809 0.865 -2.617", "O 1.777 0.872 1.829", "O 2.060 -1.444 0.309", "O -1.535 -1.599 2.596", "H 0.317 -1.536 0.152", "H 0.977 0.680 -0.909", "H -3.237 0.039 -0.030", "H 0.727 2.380 -1.392", "H 1.631 1.271 -2.462", "H -0.763 -0.539 -3.105", "H -1.979 0.998 -1.710", "H -1.062 1.742 -3.794", "H 0.084 0.878 1.656", "H 2.051 0.709 2.744", "H 2.532 -1.326 -0.531", "H 2.011 0.050 1.340", "H 2.466 -2.222 0.723", "H -1.906 -1.202 3.398"], "saddle 2": ["O -0.392 -0.347 1.506", "Si -1.271 0.381 0.211", "O -2.931 0.114 -0.037", "O -1.572 1.733 1.341", "C -0.344 1.438 -1.055", "Si 1.475 1.641 -0.697", "O 1.221 -2.428 -0.885", "O 1.499 -2.024 1.481", "O -0.964 -1.168 -0.670", "H -0.323 0.257 2.261", "H -3.476 0.783 0.401", "H -1.895 2.536 0.909", "H -0.773 2.454 -1.091", "H -0.432 1.004 -2.065", "H 2.134 2.543 -1.684", "H 2.198 0.342 -0.749", "H 1.707 2.228 0.650", "H 1.467 -2.288 0.369", "H 1.868 -1.906 -1.387", "H 1.263 -2.812 2.000", "H 0.713 -1.350 1.559", "H 0.334 -1.891 -0.903", "H -1.505 -1.239 -1.468"], "intermediate 1": ["O -0.343 -0.336 1.506", "Si -1.259 0.378 0.210", "O -2.922 0.108 -0.013", "O -1.546 1.715 1.358", "C -0.354 1.447 -1.060", "Si 1.468 1.658 -0.723", "O 1.292 -2.442 -0.961", "O 1.399 -2.059 1.513", "O -0.945 -1.163 -0.649", "H -0.246 0.270 2.256", "H -3.466 0.774 0.432", "H -1.888 2.517 0.940", "H -0.789 2.461 -1.087", "H -0.452 1.016 -2.071", "H 2.114 2.553 -1.724", "H 2.193 0.360 -0.772", "H 1.711 2.256 0.617", "H 1.469 -2.309 0.497", "H 1.943 -1.882 -1.414", "H 1.095 -2.847 1.996", "H 0.606 -1.308 1.538", "H 0.429 -1.910 -0.957", "H -1.508 -1.255 -1.430"], "saddle 3": ["O -0.937 -0.836 1.564", "Si -0.517 0.627 0.930", "O -2.013 1.241 0.505", "O 0.010 1.760 2.004", "C 2.052 -0.323 1.252", "Si 2.630 -1.881 0.503", "O -0.939 0.191 -2.787", "O -3.140 0.971 -1.934", "O 0.192 0.634 -0.579", "H -0.185 -1.372 1.857", "H -2.662 1.352 1.216", "H 0.903 1.589 2.340", "H 2.803 0.484 1.149", "H 1.873 -0.473 2.333", "H 2.832 -1.749 -0.977", "H 1.613 -2.968 0.675", "H 3.913 -2.517 0.976", "H -0.961 -0.761 -2.991", "H -0.405 0.319 -1.901", "H -3.398 1.838 -2.285", "H -1.923 0.504 -2.533", "H -2.822 1.135 -1.005", "H 1.079 0.236 -0.310"], "saddle 4": ["O -0.084 1.974 1.130", "Si 1.135 1.125 0.624", "O 2.557 1.955 0.455", "O 1.640 -0.167 1.504", "C 0.819 0.447 -1.213", "Si 0.094 -0.492 -2.710", "O -2.526 1.222 0.915", "O -1.246 -0.804 -0.099", "O -0.195 -2.216 1.949", "H -1.585 1.592 1.064", "H 2.487 2.874 0.157", "H 1.008 -0.885 1.727", "H 0.758 1.465 -1.644", "H 1.853 0.070 -1.314", "H 0.155 -1.950 -2.469", "H 0.938 -0.144 -3.877", "H -1.298 -0.061 -2.958", "H -2.895 1.071 1.798", "H -0.965 -1.412 0.635", "H -1.860 -0.108 0.308", "H -0.223 -0.187 -0.564", "H -0.683 -2.248 2.788", "H 0.115 -3.123 1.795"], "intermediate 2": ["O -1.002 -0.832 -0.180", "Si 0.365 -0.808 -0.902", "O 0.543 -0.379 -2.442", "O 1.599 -1.757 -0.503", "C 0.844 0.696 2.484", "Si 0.790 1.656 0.902", "O -1.446 1.049 -3.416", "O 1.681 -2.825 1.910", "O -2.965 0.675 -1.190", "H -1.221 1.989 -3.498", "H -0.186 0.181 -2.857", "H 1.616 -2.172 0.410", "H 0.709 1.388 3.332", "H 0.046 -0.061 2.515", "H 1.110 0.711 -0.266", "H -0.517 2.247 0.556", "H 1.882 2.647 0.765", "H -3.737 0.111 -1.342", "H -2.091 0.997 -2.662", "H 1.338 -2.188 2.558", "H 1.820 0.196 2.596", "H -2.281 0.081 -0.768", "H 1.103 -3.600 1.997"], "saddle 5": ["O -1.241 -0.982 -0.534", "Si -0.282 -0.200 -1.457", "O 1.209 0.255 -1.058", "O -0.488 -0.280 -3.061", "C -0.628 2.171 1.267", "Si -1.620 2.320 -0.288", "O -0.418 -1.681 1.914", "O 1.463 -2.918 -1.296", "O 2.061 -1.217 0.961", "H 1.236 -1.376 1.493", "H 1.803 -2.487 -0.488", "H 0.198 0.072 -3.651", "H -0.643 1.141 1.651", "H 0.415 2.474 1.090", "H -0.967 1.468 -1.389", "H -3.000 1.802 -0.213", "H -1.577 3.664 -0.908", "H -0.767 -1.038 2.549", "H -0.793 -1.407 1.030", "H -1.060 2.837 2.033", "H 1.612 -0.176 -0.247", "H 0.724 -3.462 -0.985", "H 2.762 -0.979 1.585"]}, "run_times": ["search by a learned potential (OrbMol-v2) plus a model of solvation, 3 runs (9 to 23 atoms): 36 to 1,348 s each on 16 vCPUs (AMD EPYC).", "convergence of saddles, with the descents to their ends, by B3LYP-D4 in C-PCM water, in PySCF, 7 runs (23 atoms): 254 to 1,085 s each on 8 vCPUs (AMD EPYC, Intel Xeon).", "relaxation of the lowest candidates by B3LYP-D4 in C-PCM water, in PySCF, 4 runs (23 atoms): 224 to 526 s each on 8 vCPUs (AMD EPYC).", "vibrations by B3LYP-D4 in C-PCM water, in PySCF, 9 runs (23 atoms): 350 to 666 s each on 16 vCPUs (AMD EPYC, Intel Xeon).", "def2-TZVPD single points in PySCF, in four functionals in SMD water, and in ωB97M-V also in C-PCM and a vacuum, 15 runs (3 to 23 atoms): 18 to 709 s each on 4 vCPUs (AMD EPYC, Intel Xeon).", "relaxation of the lowest candidates by B3LYP-D4 in C-PCM water, in PySCF, 5 runs (3 to 14 atoms): 17 to 429 s each on 4 vCPUs (AMD EPYC, Intel Xeon).", "vibrations by B3LYP-D4 in C-PCM water, in PySCF, 5 runs (3 to 14 atoms): 7 to 440 s each on 4 vCPUs (AMD EPYC, Intel Xeon).", "search by a learned potential (OrbMol-v2) plus a model of solvation, 3 runs (3 to 9 atoms): 10 to 208 s each on 4 vCPUs (AMD EPYC, Intel Xeon)."]}